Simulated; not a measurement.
{"formula": "Cs2KMo3F12", "space_group": "R-3m", "property": "relaxed structure and formation energy", "method": {"name": "r²SCAN+U (U = 2.7 eV on Mo)", "program": "dft", "known_error": "On oxides and halides with a U in our tests, it missed measured formation enthalpies by 0.03 eV per atom and volumes by 1% on average. Its competing phases and elements may have used any of our builds. Put on one zero, their energies agreed within 0.13 meV per atom in nine of ten, but about one magnetic run in fifty ended in another state."}, "notes": ["The hull is built from a list of measured and predicted phases of these elements, in the same method. Most of those were relaxed by a learned potential and then loosely by DFT, which in a few left the potential's cell as it was.", "The energies of the metals with a U, and of O₂, F₂ and Cl₂, each have a shift that is fitted to measured formation enthalpies.", "In our tests on fluorides of Cr and Co, the method favoured the metal's higher valence by about 0.2 eV per metal atom, which bears on the energy above the hull.", "A label such as F1 counts that element's sites, in the structure's order.", "The formation energy is relative to bcc Cs, bcc K, Mo's fitted energy and F₂'s fitted energy.", "Our list of phases has no other structure of this formula, so none was compared.", "The gap in r²SCAN+U may be too narrow, but a U on Mo or W can also open a gap in a crystal that is really a metal.", "r²SCAN+U can choose the wrong magnetic order, or give one to a crystal that really has none."], "caution": "Some of these results are doubtful; see the notes after them.", "values": {"formation_energy_eV_per_atom": -2.918, "energy_above_hull_meV_per_atom": 10, "band_gap_eV": 3.51, "gap_is_direct": false, "least_direct_gap_eV": 3.52, "density_g_per_cm3": 4.04, "volume_Å3_per_atom": 18.75, "magnetic_order": "ferrimagnetic", "kind_of_order_is_decided_in_this_method": false, "net_moment_μB_per_formula_unit": 3.0, "dimensions_of_bonding": 3, "is_polar": false, "nearest_neighbours_Å": {"Mo–F": 2.02, "K–F": 2.7, "Cs–F": 2.94}, "neighbours": {"Cs": "9 F (3 at 2.94, 3 at 3.40 and 3 at 3.71 Å) [6 more F at 3.92 Å]", "K": "6 F at 2.70 Å [KF₆ octahedron, angles 77 to 103°; 6 more F at 3.45 Å]", "Mo": "6 F (2 at 2.02 and 4 at 2.08 Å) [MoF₆ octahedron, angles 83 to 97°]", "F1": "2 Mo at 2.08 Å (140° apart) and 2 Cs at 3.40 and 3.71 Å", "F2": "1 Mo at 2.02 Å, 1 K at 2.70 Å and 1 Cs at 2.94 Å"}, "shortest_distances_of_other_pairs_Å": {"K–Mo": 3.9, "Mo–Mo": 3.91}, "lowest_mixture_of_other_formulas": [{"formula": "Cs2KMoF6", "space_group": "Fm-3m", "share_of_atoms": 0.556, "formation_energy_eV_per_atom": -3.035, "structure_is_from": "the Materials Project"}, {"formula": "MoF3", "space_group": "R-3c", "share_of_atoms": 0.444, "formation_energy_eV_per_atom": -2.795, "structure_is_from": "the Materials Project"}], "energy_above_that_mixture_meV_per_atom": 10}, "structure": {"cell": {"a": 7.824, "c": 19.1}, "sites": [["Cs", "6c", 0, 0, 0.3808], ["K", "3a", 0, 0, 0], ["Mo", "9d", 0.5, 0, 0.5], ["F", "18h", 0.1324, 0.8676, 0.1542], ["F", "18h", 0.1538, 0.8462, 0.7277]], "relaxed_in": "r²SCAN+U (U = 2.7 eV on Mo)", "before_relaxation": {"source": "a calculated one from the Alexandria database", "space_group": "R-3m", "cell": {"a": 8.027, "c": 19.597}, "sites": [["Cs", "6c", 0, 0, 0.3746], ["K", "3a", 0, 0, 0], ["Mo", "9d", 0.5, 0, 0.5], ["F", "18h", 0.1301, 0.8699, 0.1569], ["F", "18h", 0.1559, 0.8441, 0.7282]]}}, "notes_on_the_results": {"notes": ["DFT reaches this structure both by itself and after a learned potential has taken the relaxation's first steps. No distortion of lower symmetry was looked for, except any that an order of spins or orbitals brings, so the crystal may be unstable against one.", "Through its 6 F, Mo shares corners with 4 Mo (Mo–F–Mo 140°). That count leaves out Cs and K.", "The magnetic order is undecided, since the lowest states are too close to rank with confidence.", "The gap depends on the order: in r²SCAN+U and on the same k-points, another state, with opposed spins and no net moment, has a gap that is 0.33 eV wider.", "Occupations of the d shells' natural orbitals, out of 1 for each spin, with U = 2.7 eV on Mo: Mo, majority 0.98 × 3, 0.25, 0.21 and minority 0.22, 0.18, 0.11, 0.10, 0.07.", "The band gap is indirect, from the zone-boundary point k = (0, 0, 1.5) to Γ. Both edges of the gap belong to the majority spin. The least direct gap within one spin lies at Γ. Here k is in the reciprocal axes of the conventional cell."]}, "run_times": {"relaxation_and_ground_state": ["The learned potential PET-MAD, first guess at the structure, which DFT may not use (18 atoms): 13 s on 4 vCPUs (AMD EPYC).", "r²SCAN+U single point, 7 runs: from 8 s (18 atoms, 3×3×3 k-mesh, light settings) to 27 s (36 atoms, 16 k-points, spin-polarised, light settings) on 4 vCPUs (Intel Xeon), summing to 2.0 min.", "r²SCAN+U single point, 7 runs (spin-polarised): from 8 s (36 atoms, 16 k-points, light settings) to 2.0 min (36 atoms, 64 k-points) on 16 vCPUs, summing to 3.6 min.", "r²SCAN+U relaxation (18 atoms, 3×3×3 k-mesh, spin-polarised, 6 steps): 7 s on 16 vCPUs (AMD EPYC).", "r²SCAN+U relaxation (18 atoms, 16 k-points, spin-polarised, 6 steps): 28 s on 4 vCPUs (Intel Xeon).", "r²SCAN+U single point with band energies, 2 runs (18 atoms, 128 k-points, spin-polarised): 11 s (bands at 21 k-points) and 45 s (bands at 87 k-points) on 16 vCPUs.", "Together these used 85 vCPU-minutes."]}}